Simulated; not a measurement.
{"formula": "Sr2NiTeO6", "space_group": "I4/m", "property": "relaxed structure and formation energy", "method": {"name": "r²SCAN+U (U = 2.4 eV on Ni)", "program": "dft", "known_error": "On oxides and halides with a U in our tests, it missed measured formation enthalpies by 0.03 eV per atom and volumes by 1% on average. Its competing phases and elements may have used any of our builds. Put on one zero, their energies agreed within 0.13 meV per atom in nine of ten, but about one magnetic run in fifty ended in another state."}, "notes": ["A learned potential took the relaxation's first steps, and DFT finished it. No distortion of lower symmetry was looked for, except any that an order of spins or orbitals brings, so the crystal may be unstable against one.", "The values with spin–orbit coupling rest on a further run, with no atom moved and the spins started along c. All the others leave it out.", "The hull is built from a list of measured and predicted phases of these elements, in the same method. Most of those were relaxed by a learned potential and then loosely by DFT, which in a few left the potential's cell as it was.", "The energies of the metals with a U, and of O₂, F₂ and Cl₂, each have a shift that is fitted to measured formation enthalpies.", "A label such as O1 counts that element's sites, in the structure's order.", "The formation energy is relative to fcc Sr (ferromagnetic in r²SCAN, unlike the real metal; the moments lower that metal by about 8 meV per Sr atom), Ni's fitted energy, trigonal Te and O₂'s fitted energy.", "The relaxed crystal is itself among the listed phases, one from the Materials Project.", "Its gap is called direct or indirect in the zone of the magnetic cell, which is twice as large as the crystal's primitive cell and folds its bands.", "In our tests on oxides of divalent Mn or Ni, the gap in r²SCAN with a U was mostly too narrow, by up to 1.8 eV.", "r²SCAN+U can choose the wrong magnetic order, or give one to a crystal that really has none."], "structure": {"cell": {"a": 5.559, "c": 8.035}, "sites": [["Sr", "4d", 0, 0.5, 0.25], ["Ni", "2a", 0, 0, 0], ["Te", "2b", 0, 0, 0.5], ["O", "4e", 0, 0, 0.2603], ["O", "8h", 0.2179, 0.3005, 0]], "relaxed_in": "r²SCAN+U (U = 2.4 eV on Ni)", "before_relaxation": {"source": "a calculated one from the Materials Project", "space_group": "I4/m", "cell": {"a": 5.614, "c": 8.143}, "sites": [["Sr", "4d", 0, 0.5, 0.25], ["Ni", "2a", 0, 0, 0], ["Te", "2b", 0, 0, 0.5], ["O", "4e", 0, 0, 0.2597], ["O", "8h", 0.2128, 0.3042, 0]]}}, "values": {"formation_energy_eV_per_atom": -2.227, "energy_above_hull_meV_per_atom": 0, "band_gap_eV": 2.96, "gap_is_direct": true, "least_direct_gap_eV": 2.96, "density_g_per_cm3": 6.12, "volume_Å3_per_atom": 12.41, "magnetic_order": "antiferromagnetic", "kind_of_order_is_decided_in_this_method": true, "net_moment_μB_per_formula_unit": 0.0, "formation_energy_with_spin_orbit_eV_per_atom": -2.22, "band_gap_with_spin_orbit_eV": 2.96, "dimensions_of_bonding": 3, "is_polar": false, "nearest_neighbours_Å": {"Te–O": 1.92, "Ni–O": 2.06, "Sr–O": 2.59}, "neighbours": {"Sr": "12 O (4 at 2.59, 4 at 2.78 and 4 at 3.05 Å) [SrO₁₂ cuboctahedron]", "Ni": "6 O (4 at 2.06 and 2 at 2.09 Å) [NiO₆ octahedron]", "Te": "6 O (4 at 1.92 and 2 at 1.93 Å) [TeO₆ octahedron]", "O1": "1 Te at 1.93 Å, 1 Ni at 2.09 Å (Te–O–Ni 180°) and 4 Sr at 2.78 Å", "O2": "1 Te at 1.92 Å, 1 Ni at 2.06 Å (Te–O–Ni 161°) and 4 Sr (2 at 2.59 and 2 at 3.05 Å)"}, "shortest_distances_of_other_pairs_Å": {"Sr–Ni": 3.43, "Sr–Sr": 3.93}, "lowest_mixture_of_other_formulas": [{"formula": "Sr3TeO6", "space_group": "P-1", "share_of_atoms": 0.5, "formation_energy_eV_per_atom": -2.647, "structure_is_from": "the Materials Project"}, {"formula": "SrNi2TeO6", "space_group": "C2/m", "share_of_atoms": 0.5, "formation_energy_eV_per_atom": -1.751, "structure_is_from": "our own calculations"}], "energy_above_that_mixture_meV_per_atom": -28}, "measured": ["Measured on Sr2NiTeO6 (C2/m): band gap 3.97 eV (powder, diffuse reflectance).", "Measured on Sr2NiTeO6 (C2/m): band gap 3.71 eV (powder, 298 K, diffuse reflectance).", "Measured on Sr2NiTeO6 (monoclinic distorted perovskite, C2/m): density 6.15 g/cm³ (X-ray density, X-ray diffraction).", "Measured on Sr2NiTeO6 (C2/m): optical gap 3.71 eV (from a Tauc plot for direct transitions, at 298 K, by diffuse reflectance, on a powder).", "Measured on Sr2NiTeO6 (C2/m): optical gap 3.97 eV (at room temperature, by diffuse reflectance, on a powder).", "Measured on Sr2NiTeO6 (C2/m): volume 12.33 Å³/atom (diffraction).", "Measured on Sr2NiTeO6 (C2/m): volume 12.34 Å³/atom (diffraction)."], "notes_on_the_results": {"notes": ["Through its 12 O, Sr shares faces with 6 Sr, 4 Ni and 4 Te, and corners with 12 Sr. Through its 6 O, Ni shares faces with 8 Sr, and corners with 6 Te. Through its 6 O, Te shares faces with 8 Sr, and corners with 6 Ni.", "Another structure of this formula, one from the Materials Project in space group C2/m, is level with the crystal, and has nearly the same volume.", "Occupations of the d shells' natural orbitals, out of 1 for each spin, with U = 2.4 eV on Ni: Ni, majority 1.00 × 3, 0.99 × 2 and minority 1.00 × 3, 0.13, 0.12."]}, "run_times": {"relaxation_and_ground_state": ["The learned potential PET-OMat, first guess at the structure, which DFT may not use (10 atoms): 8 s on 4 vCPUs (Intel Xeon).", "r²SCAN+U single point, 7 runs: from 7 s (10 atoms, 4×4×4 k-mesh, light settings) to 19 s (10 atoms, 300 k-points, spin-polarised) on 4 vCPUs (AMD EPYC), summing to 83 s.", "r²SCAN+U single point, 2 runs (20 atoms, spin-polarised): 12 s (32 k-points, light settings) and 13 s (150 k-points) on 16 vCPUs (AMD EPYC).", "r²SCAN+U relaxation (10 atoms, 4×4×4 k-mesh, spin-polarised, 5 steps): 12 s on 4 vCPUs (AMD EPYC).", "r²SCAN+U single point with band energies, 2 runs (20 atoms, 150 k-points, spin-polarised): 10 s (bands at 26 k-points) and 18 s (bands at 54 k-points) on 16 vCPUs (AMD EPYC).", "r²SCAN+U single point with band energies (20 atoms, 36 k-points, bands at 10 k-points, spin-polarised): 16 s on 4 vCPUs (AMD EPYC).", "r²SCAN+U+SOC single point with band energies (20 atoms, 36 k-points, bands at 10 k-points): 73 s on 16 vCPUs (AMD EPYC).", "Together these used 42 vCPU-minutes."]}}